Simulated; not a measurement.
{"formula": "RbScSnI6", "space_group": "P312", "property": "refractive index and optical absorption", "method": {"name": "r²SCAN+rVV10 by independent particles, moved to HSE06's gap, without excitons, local fields, phonons or spin–orbit coupling", "program": "dft", "known_error": "In our tests on 54 crystals with direct gaps over 1.2 eV, it missed the refractive index measured below the gap by 3% on average, while Abbe numbers were about a quarter too high, and absorption near the edge was often only half the measured."}, "notes": ["If p, d or f levels of I form a band edge, spin–orbit coupling mixes them, which can brighten a weak or forbidden transition, though not one that parity forbids.", "The onsets share the error of HSE06's gap. In our tests on 31 oxides and halides of Zn, Cd, Ga, In, Ge, Sn or Sb, HSE06's gap was nearly always narrower than the measured one, by 0.55 eV on average.", "Coordinates of k are in the reciprocal axes of the conventional cell.", "The remaining notes are on the crystal's structure and ground state.", "The gap of a halide in r²SCAN+rVV10 is typically 25 to 35% too narrow, by our tests.", "With spin–orbit coupling a gap in r²SCAN+rVV10 is usually too narrow, so it needn't be nearer the real one than the gap without."], "caution": "Some of these results are doubtful; see the notes after them.", "values": {"refractive_index_at_long_wavelengths": 2.14, "electronic_permittivity": 4.59, "refractive_index_at_589_nm": 2.32, "refractive_index_at_589_nm_by_polarisation": {"across c": 2.39, "along c": 2.17}, "birefringence_at_long_wavelengths": 0.12, "birefringence_at_589_nm": 0.22, "abbe_number": 6.0, "onset_of_direct_absorption_at_1_per_μm_eV": 2.97, "onset_above_band_gap_eV": 0.06, "onset_of_direct_absorption_at_10_per_μm_eV": 2.97, "direct_absorption_at_589_nm_per_μm": 0, "efficiency_of_an_ideal_solar_cell_0.5_μm_thick_by_direct_absorption_percent": 4.0}, "structure": {"cell": {"a": 7.866, "c": 7.511}, "sites": [["Rb", "1a", 0, 0, 0], ["Sc", "1d", "1/3", "2/3", 0.5], ["Sn", "1f", "2/3", "1/3", 0.5], ["I", "6l", 0.0246, 0.3833, 0.2721]], "relaxed_in": "r²SCAN+rVV10", "starting_structure": "a calculated one from the Alexandria database"}, "ground_state": {"method": "r²SCAN+rVV10", "program": "dft", "energy_above_hull_meV_per_atom": 42, "magnetic_order": "none"}, "notes_on_the_results": {"notes": ["Every transition is moved up by 0.70 eV, which makes the least direct gap 2.97 eV, as in HSE06. The band gap in HSE06 is 2.91 eV, and without phonons nothing is absorbed between the two.", "The transition across r²SCAN+rVV10's least direct gap, at a point near k = (0.44, −0.22, 0.28), is weak: its Kane energy 2|p|²/m is 0.64 eV, as a mean over polarisations (0.96 across c and 0.00 along c). The first transition at that point whose mean Kane energy is 1 eV or more lies 1.54 eV higher. But absorption is strong just above that gap, so the transition across the least direct gap doesn't describe the edge.", "The polarisations' onsets lie close together: their spread, from where one reaches 1 per μm to where all do, is 0.05 eV.", "Up to 10 eV, the mean ε₂, smoothed by 0.1 eV, has peaks of 6.3 at 3.1 eV, 6.9 at 4.6 eV, 7.0 at 5.6 eV and 4.5 at 8.9 eV.", "Sunlight (AM1.5G) offers 2.4 mA/cm² above the band gap of 2.91 eV, of which a film 500 nm thick on a mirror, with no reflection at its front, absorbs 1.7 by direct transitions. With only the radiative loss of a perfect absorber with that gap, a film's efficiency would be 4.0%.", "Spin–orbit coupling, which is left out, narrows the least direct gap by 0.19 eV, and may move the onsets by as much."]}, "run_times": {"this_property": ["HSE06 single point with band energies (9 atoms, 3×3×3 k-mesh, bands at 6 k-points): 65 s on 16 vCPUs (AMD EPYC).", "r²SCAN+rVV10 single point with independent-particle optics (9 atoms, 4×4×4 k-mesh, 140 bands, k·p interpolation between the k-points): 2.2 min on 4 vCPUs (Intel Xeon).", "r²SCAN+rVV10 single point with independent-particle optics (9 atoms, 4×4×4 k-mesh, 1 k-point for the optics, 27 empty bands): 88 s on 4 vCPUs (Intel Xeon).", "Together these used 32 vCPU-minutes."]}}